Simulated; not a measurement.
{"material": "amorphous Ta₀.₈Zr₀.₂O₂.₄ on Ga₂AsP", "family": "amorphous insulators on silicon, germanium and other cubic channels", "design": {"channel": "Ga2AsP", "host": "Ta", "guest": "Zr", "share": 0.2, "nitrogen": 0}, "what": "one periodic stack of amorphous Ta₀.₈Zr₀.₂O₂.₄ and Ga₂AsP(001), with two interfaces", "formula": "Ga48Ta28Zr7As20O96P20", "method": "A stack is periodic, with two abrupt interfaces on Ga₂AsP(001), and has no native oxide, interlayer, hydrogen or fixed charge. Both of the channel's faces end in Ga. The insulator has just enough extra anions to take the electrons of the faces' cut bonds. The channel is an unstrained, ordered cell of eight atoms, and not a random alloy. The insulator was melted and quenched between the faces by the learned potential PET-MAD, with every mass set to 25 u, under restraints that keep the channel whole, its back bonds free of anions, the anions apart and the film unpolarised. Then r²SCAN relaxed it for up to about eight steps at one k-point, with the channel's inner planes held, and lined up the two sides by the potentials at their atoms. The insulator's edges are medians over 6 cells of the glass alone, which PET-MAD quenched and r²SCAN relaxed. They are from PBE0 with 1/ε∞ of exact exchange, in one snapshot of PET-MAD's zero-point and 300 K vibrations. The channel's edges are HSE06's at r²SCAN's lattice, with the valence edge raised as spin–orbit coupling raises r²SCAN's. The code is our DFT code, but for the channel's lattice and spin–orbit shift and the glass's ε∞, which are VASP's.", "check_against_measurements": {"summary": "This method failed its check, against internal photoemission from one group on 12 channels and photoemission from seven groups on silicon. Between channels, a change in the insulator's conduction edge over the channel's valence edge was 0.68 eV off (root mean square), where 0.5 was allowed and predicting no change gives 0.70. A change of insulator was 0.69 eV off for electrons, against 0.64, and 0.87 for holes, against 0.92. Without silica, both were about twice as far off as predicting no change. Against internal photoemission, the conduction edges of insulators other than silica lay 0.5 eV too low on silicon, on average, and 0.5 eV too high on germanium. Barriers for holes were 0.7 eV too high on average, and Al₂O₃'s and HfO₂'s on silicon 0.9 to 2.3 eV too high. Nine of the alloy channels weren't compared, SiGe among them. The channel's gap, which the barrier for electrons subtracts, is unchecked, as are the density, the permittivity and the bonds.", "properties": {}}, "caveats": ["The potential feels no long-range field, and it sets where the ions near the interface end up, and so the interface's dipole. Melting eight pairs again in r²SCAN moved their mean barriers by up to 0.7 eV, and the standard errors leave that out.", "A stack has a gap if r²SCAN gives it over 0.3 eV at its one k-point. The others are averaged in, and the mean is unsound if they are the majority.", "By our own rule, a cell is partly crystallised if its cations' strongest Bragg peak is over half a perfect crystal's. Glassy ones have 0.15 to 0.4 of it, and some lie between.", "The hybrid's gaps of these glasses can miss those of real films by about 2 eV either way. Silica's is 9.9 eV against a measured 8.9 (Afanas'ev and Stesmans, 2000)."], "this_stack": {"electron_barrier_ev": 0.743, "hole_barrier_ev": 3.005, "r2scan_gap_at_one_k_point_ev": 1.979}, "mean_of_all_stacks": {"electron_barrier_ev": 0.809, "hole_barrier_ev": 2.939, "percent_with_a_gap": 100.0}, "partly_crystallised": false, "strongest_bragg_peak_of_the_cations": 0.254, "mean_atom_of_the_channel_faces": {"bonds_to_insulator_anions": 1.938, "bonds_to_insulator_cations": 0.062, "bonds_along_the_face": 0.0, "share_with_under_four_bonds": 0.062}, "largest_force_left_ev_angstrom": 0.085, "quench_ps": 13.8, "structure_from_learned_potential": {"lattice_angstrom": [[11.115, 0.0, 0.0], [0.0, 11.115, 0.0], [0.0, 0.0, 32.3]], "sites_fractional": [["Ga", 0.0285, 0.0238, 0.435], ["Ga", 0.2468, 0.2224, 0.4408], ["Ga", 0.9876, 0.4677, 0.4343], ["Ga", 0.2646, 0.7874, 0.4228], ["Ga", 0.4738, 0.9591, 0.417], ["Ga", 0.7568, 0.2787, 0.4364], ["Ga", 0.4883, 0.5313, 0.4328], ["Ga", 0.7044, 0.7227, 0.4308], ["P", 0.1332, 0.367, 0.3932], ["As", 0.3781, 0.1317, 0.3885], ["P", 0.1203, 0.8904, 0.3857], ["As", 0.368, 0.6337, 0.3828], ["P", 0.6151, 0.3829, 0.3931], ["As", 0.8737, 0.1323, 0.3933], ["P", 0.6276, 0.8654, 0.3826], ["As", 0.8783, 0.6258, 0.3938], ["Ga", 0.0048, 0.2488, 0.347], ["Ga", 0.247, 0.0062, 0.3436], ["Ga", 0.0028, 0.7507, 0.3463], ["Ga", 0.2408, 0.4969, 0.3453], ["Ga", 0.5102, 0.2557, 0.3458], ["Ga", 0.7517, 0.0063, 0.3457], ["Ga", 0.5028, 0.7472, 0.3405], ["Ga", 0.746, 0.5012, 0.3479], ["P", 0.125, 0.125, 0.3011], ["As", 0.375, 0.375, 0.3011], ["P", 0.125, 0.625, 0.3011], ["As", 0.375, 0.875, 0.3011], ["P", 0.625, 0.125, 0.3011], ["As", 0.875, 0.375, 0.3011], ["P", 0.625, 0.625, 0.3011], ["As", 0.875, 0.875, 0.3011], ["Ga", 0.0044, 0.0, 0.2581], ["Ga", 0.2456, 0.25, 0.2581], ["Ga", 0.0044, 0.5, 0.2581], ["Ga", 0.2456, 0.75, 0.2581], ["Ga", 0.5044, 0.0, 0.2581], ["Ga", 0.7456, 0.25, 0.2581], ["Ga", 0.5044, 0.5, 0.2581], ["Ga", 0.7456, 0.75, 0.2581], ["P", 0.125, 0.375, 0.2151], ["As", 0.375, 0.125, 0.2151], ["P", 0.125, 0.875, 0.2151], ["As", 0.375, 0.625, 0.2151], ["P", 0.625, 0.375, 0.2151], ["As", 0.875, 0.125, 0.2151], ["P", 0.625, 0.875, 0.2151], ["As", 0.875, 0.625, 0.2151], ["Ga", 0.0044, 0.25, 0.1721], ["Ga", 0.2456, 0.0, 0.1721], ["Ga", 0.0044, 0.75, 0.1721], ["Ga", 0.2456, 0.5, 0.1721], ["Ga", 0.5044, 0.25, 0.1721], ["Ga", 0.7456, 0.0, 0.1721], ["Ga", 0.5044, 0.75, 0.1721], ["Ga", 0.7456, 0.5, 0.1721], ["P", 0.125, 0.125, 0.129], ["As", 0.375, 0.375, 0.129], ["P", 0.125, 0.625, 0.129], ["As", 0.375, 0.875, 0.129], ["P", 0.625, 0.125, 0.129], ["As", 0.875, 0.375, 0.129], ["P", 0.625, 0.625, 0.129], ["As", 0.875, 0.875, 0.129], ["Ga", 0.0185, 0.9857, 0.0868], ["Ga", 0.2549, 0.2417, 0.0864], ["Ga", 0.0027, 0.5064, 0.0865], ["Ga", 0.2431, 0.7506, 0.0852], ["Ga", 0.5015, 0.0041, 0.081], ["Ga", 0.7407, 0.2489, 0.0893], ["Ga", 0.507, 0.5042, 0.0856], ["Ga", 0.7422, 0.7466, 0.0827], ["P", 0.1399, 0.3837, 0.0493], ["As", 0.3621, 0.1223, 0.0342], ["P", 0.1251, 0.8626, 0.0357], ["As", 0.3876, 0.646, 0.044], ["P", 0.6262, 0.3686, 0.0449], ["As", 0.8798, 0.1177, 0.0558], ["P", 0.6299, 0.8802, 0.0366], ["As", 0.8695, 0.6127, 0.0386], ["Ga", 0.0098, 0.2515, 0.0199], ["Ga", 0.2472, 0.9683, 0.9836], ["Ga", 0.9771, 0.7492, 0.9923], ["Ga", 0.2748, 0.4946, 0.0088], ["Ga", 0.488, 0.2763, 0.9991], ["Ga", 0.7938, 0.989, 0.0042], ["Ga", 0.4856, 0.7906, 0.9895], ["Ga", 0.7848, 0.4361, 0.0012], ["O", 0.2488, 0.6436, 0.5454], ["O", 0.0113, 0.0004, 0.82], ["Ta", 0.0987, 0.5021, 0.9215], ["Zr", 0.9138, 0.6949, 0.5999], ["O", 0.9572, 0.5394, 0.5742], ["O", 0.5081, 0.9057, 0.6127], ["Ta", 0.4033, 0.0584, 0.6011], ["O", 0.1126, 0.3578, 0.7516], ["O", 0.7613, 0.8936, 0.8459], ["O", 0.842, 0.2827, 0.9056], ["O", 0.0547, 0.1349, 0.9814], ["O", 0.7188, 0.5231, 0.5472], ["Ta", 0.9475, 0.3139, 0.7043], ["Zr", 0.0918, 0.9683, 0.8803], ["O", 0.5675, 0.7811, 0.6904], ["O", 0.8933, 0.318, 0.986], ["O", 0.6213, 0.381, 0.6192], ["O", 0.7323, 0.8392, 0.4704], ["O", 0.4153, 0.4312, 0.5604], ["O", 0.5206, 0.4283, 0.9018], ["Zr", 0.4872, 0.0517, 0.9151], ["O", 0.4862, 0.6555, 0.9547], ["O", 0.7146, 0.3572, 0.8527], ["O", 0.9816, 0.8298, 0.8923], ["Zr", 0.7919, 0.9158, 0.9104], ["O", 0.8439, 0.6933, 0.7521], ["Ta", 0.0646, 0.5048, 0.7682], ["O", 0.3113, 0.9422, 0.5705], ["O", 0.0722, 0.3836, 0.8686], ["O", 0.7405, 0.0786, 0.6813], ["O", 0.5328, 0.5765, 0.7365], ["O", 0.3775, 0.3605, 0.7508], ["Ta", 0.9109, 0.6756, 0.888], ["Ta", 0.4072, 0.5286, 0.9285], ["O", 0.993, 0.0154, 0.6582], ["O", 0.6276, 0.3606, 0.7813], ["O", 0.7718, 0.0163, 0.5377], ["O", 0.2697, 0.7398, 0.6391], ["O", 0.858, 0.3966, 0.4622], ["Ta", 0.7056, 0.1783, 0.5376], ["O", 0.3681, 0.6327, 0.8812], ["O", 0.8654, 0.6866, 0.8321], ["Ta", 0.8745, 0.9856, 0.6973], ["O", 0.1122, 0.6286, 0.8756], ["O", 0.2419, 0.1313, 0.7274], ["O", 0.4784, 0.1729, 0.797], ["O", 0.7737, 0.7283, 0.9127], ["Ta", 0.2523, 0.6692, 0.8423], ["O", 0.5837, 0.3187, 0.6945], ["O", 0.9238, 0.0401, 0.8996], ["O", 0.7038, 0.4366, 0.9517], ["O", 0.9153, 0.5035, 0.897], ["O", 0.6221, 0.7578, 0.7836], ["O", 0.8386, 0.2882, 0.5408], ["O", 0.3441, 0.2605, 0.4872], ["O", 0.3333, 0.7087, 0.7202], ["O", 0.1649, 0.8993, 0.7011], ["O", 0.6267, 0.9538, 0.9286], ["Ta", 0.3661, 0.9139, 0.8147], ["O", 0.4494, 0.9102, 0.7626], ["O", 0.0927, 0.1569, 0.8958], ["O", 0.1789, 0.9541, 0.9328], ["O", 0.1812, 0.7044, 0.4637], ["Zr", 0.876, 0.4548, 0.528], ["O", 0.936, 0.471, 0.8046], ["O", 0.0385, 0.6912, 0.6591], ["O", 0.3541, 0.5104, 0.4711], ["O", 0.8681, 0.7484, 0.5396], ["Zr", 0.3052, 0.2088, 0.7786], ["Zr", 0.2248, 0.7903, 0.5822], ["O", 0.2532, 0.2674, 0.8339], ["O", 0.9997, 0.0514, 0.735], ["O", 0.0551, 0.8049, 0.5868], ["Ta", 0.2195, 0.2702, 0.8898], ["O", 0.7391, 0.1186, 0.8037], ["O", 0.6983, 0.1861, 0.479], ["O", 0.8229, 0.9416, 0.7617], ["O", 0.5928, 0.326, 0.5365], ["O", 0.061, 0.4929, 0.4896], ["O", 0.3981, 0.4102, 0.9781], ["O", 0.5675, 0.2185, 0.9512], ["O", 0.4516, 0.9609, 0.8612], ["O", 0.1278, 0.1301, 0.4592], ["O", 0.5447, 0.6322, 0.6039], ["O", 0.8183, 0.6087, 0.654], ["O", 0.5908, 0.1766, 0.8765], ["Ta", 0.1509, 0.0753, 0.6833], ["O", 0.9432, 0.4847, 0.7167], ["Ta", 0.6656, 0.2164, 0.6504], ["O", 0.2194, 0.8396, 0.8468], ["O", 0.2648, 0.0393, 0.8052], ["Ta", 0.9095, 0.3684, 0.852], ["Ta", 0.8407, 0.8855, 0.5093], ["O", 0.6063, 0.6176, 0.4563], ["Ta", 0.6247, 0.224, 0.8198], ["O", 0.8227, 0.3019, 0.6678], ["Ta", 0.9118, 0.0884, 0.7872], ["Ta", 0.5949, 0.7759, 0.6308], ["Ta", 0.9467, 0.1755, 0.9383], ["Ta", 0.6586, 0.325, 0.9129], ["O", 0.7452, 0.7972, 0.6109], ["O", 0.3401, 0.1746, 0.913], ["O", 0.3718, 0.7329, 0.8022], ["O", 0.4069, 0.9244, 0.9652], ["Ta", 0.7784, 0.8005, 0.7968], ["O", 0.8052, 0.0932, 0.959], ["O", 0.2719, 0.0592, 0.6433], ["O", 0.9378, 0.2247, 0.8258], ["O", 0.873, 0.869, 0.9736], ["O", 0.0882, 0.6511, 0.7328], ["O", 0.2675, 0.4364, 0.9003], ["O", 0.3782, 0.8752, 0.4499], ["Ta", 0.189, 0.7415, 0.6905], ["Ta", 0.489, 0.749, 0.7424], ["O", 0.3231, 0.201, 0.5783], ["O", 0.856, 0.8253, 0.6868], ["Ta", 0.216, 0.5739, 0.4948], ["O", 0.5181, 0.1206, 0.5513], ["O", 0.0069, 0.6386, 0.9489], ["Ta", 0.9072, 0.6573, 0.6985], ["O", 0.5146, 0.1379, 0.6394], ["O", 0.0739, 0.2324, 0.677], ["O", 0.7209, 0.1748, 0.5986], ["O", 0.2328, 0.5661, 0.9581], ["O", 0.1948, 0.5555, 0.8021], ["Ta", 0.5304, 0.4087, 0.7382], ["O", 0.8819, 0.2356, 0.7483], ["Ta", 0.4217, 0.2697, 0.5377], ["O", 0.0912, 0.3452, 0.9423], ["O", 0.9736, 0.9333, 0.4795], ["Ta", 0.5795, 0.4756, 0.5767]]}, "structure_after_r2scan": {"lattice_angstrom": [[11.115, 0.0, 0.0], [0.0, 11.115, 0.0], [0.0, 0.0, 32.3]], "sites_fractional": [["Ga", 0.0255, 0.0207, 0.434], ["Ga", 0.2407, 0.2227, 0.4385], ["Ga", 0.9836, 0.4664, 0.4331], ["Ga", 0.2639, 0.7862, 0.4219], ["Ga", 0.4731, 0.9592, 0.4176], ["Ga", 0.7534, 0.2773, 0.4347], ["Ga", 0.4853, 0.5272, 0.431], ["Ga", 0.7011, 0.7196, 0.4294], ["P", 0.1302, 0.3667, 0.3922], ["As", 0.3771, 0.1303, 0.3882], ["P", 0.1189, 0.8889, 0.3851], ["As", 0.3664, 0.6335, 0.3819], ["P", 0.6129, 0.3815, 0.3919], ["As", 0.8719, 0.1308, 0.3928], ["P", 0.6267, 0.8668, 0.3826], ["As", 0.8764, 0.6251, 0.3936], ["Ga", 0.0034, 0.2469, 0.3465], ["Ga", 0.2465, 0.0051, 0.3434], ["Ga", 0.0022, 0.7492, 0.3459], ["Ga", 0.2394, 0.496, 0.3447], ["Ga", 0.5088, 0.2535, 0.3451], ["Ga", 0.7506, 0.0058, 0.3452], ["Ga", 0.5031, 0.7478, 0.3406], ["Ga", 0.7446, 0.5006, 0.3474], ["P", 0.125, 0.125, 0.3011], ["As", 0.375, 0.375, 0.3011], ["P", 0.125, 0.625, 0.3011], ["As", 0.375, 0.875, 0.3011], ["P", 0.625, 0.125, 0.3011], ["As", 0.875, 0.375, 0.3011], ["P", 0.625, 0.625, 0.3011], ["As", 0.875, 0.875, 0.3011], ["Ga", 0.0044, 0.0, 0.2581], ["Ga", 0.2456, 0.25, 0.2581], ["Ga", 0.0044, 0.5, 0.2581], ["Ga", 0.2456, 0.75, 0.2581], ["Ga", 0.5044, 0.0, 0.2581], ["Ga", 0.7456, 0.25, 0.2581], ["Ga", 0.5044, 0.5, 0.2581], ["Ga", 0.7456, 0.75, 0.2581], ["P", 0.125, 0.375, 0.2151], ["As", 0.375, 0.125, 0.2151], ["P", 0.125, 0.875, 0.2151], ["As", 0.375, 0.625, 0.2151], ["P", 0.625, 0.375, 0.2151], ["As", 0.875, 0.125, 0.2151], ["P", 0.625, 0.875, 0.2151], ["As", 0.875, 0.625, 0.2151], ["Ga", 0.0044, 0.25, 0.1721], ["Ga", 0.2456, 0.0, 0.1721], ["Ga", 0.0044, 0.75, 0.1721], ["Ga", 0.2456, 0.5, 0.1721], ["Ga", 0.5044, 0.25, 0.1721], ["Ga", 0.7456, 0.0, 0.1721], ["Ga", 0.5044, 0.75, 0.1721], ["Ga", 0.7456, 0.5, 0.1721], ["P", 0.125, 0.125, 0.129], ["As", 0.375, 0.375, 0.129], ["P", 0.125, 0.625, 0.129], ["As", 0.375, 0.875, 0.129], ["P", 0.625, 0.125, 0.129], ["As", 0.875, 0.375, 0.129], ["P", 0.625, 0.625, 0.129], ["As", 0.875, 0.875, 0.129], ["Ga", 0.0185, 0.9859, 0.0867], ["Ga", 0.2543, 0.2423, 0.0859], ["Ga", 0.0035, 0.5059, 0.0863], ["Ga", 0.2429, 0.7505, 0.0847], ["Ga", 0.502, 0.0038, 0.0812], ["Ga", 0.7409, 0.248, 0.089], ["Ga", 0.5076, 0.5047, 0.0852], ["Ga", 0.7431, 0.7452, 0.0826], ["P", 0.1406, 0.3846, 0.0479], ["As", 0.3638, 0.1233, 0.0332], ["P", 0.125, 0.8632, 0.0347], ["As", 0.3883, 0.6462, 0.043], ["P", 0.6265, 0.3686, 0.0439], ["As", 0.8802, 0.1178, 0.0548], ["P", 0.6296, 0.8791, 0.0366], ["As", 0.87, 0.6103, 0.0377], ["Ga", 0.0114, 0.2506, 0.0185], ["Ga", 0.2489, 0.9717, 0.9832], ["Ga", 0.9778, 0.7476, 0.9915], ["Ga", 0.2762, 0.4956, 0.0069], ["Ga", 0.4886, 0.2777, 0.9973], ["Ga", 0.7933, 0.9858, 0.0044], ["Ga", 0.4841, 0.7908, 0.9888], ["Ga", 0.7857, 0.4332, 0.0], ["O", 0.246, 0.6394, 0.5435], ["O", 0.0078, 0.9996, 0.8194], ["Ta", 0.1026, 0.5042, 0.9196], ["Zr", 0.9141, 0.6899, 0.6001], ["O", 0.9527, 0.5356, 0.5732], ["O", 0.506, 0.9028, 0.6103], ["Ta", 0.3999, 0.0547, 0.598], ["O", 0.1414, 0.348, 0.7598], ["O", 0.763, 0.8921, 0.8447], ["O", 0.8454, 0.2808, 0.9036], ["O", 0.0544, 0.1339, 0.9796], ["O", 0.7141, 0.5155, 0.5451], ["Ta", 0.9397, 0.31, 0.6972], ["Zr", 0.0929, 0.9699, 0.8802], ["O", 0.5655, 0.781, 0.6896], ["O", 0.8939, 0.3143, 0.9838], ["O", 0.6116, 0.374, 0.6174], ["O", 0.7303, 0.8304, 0.4706], ["O", 0.4114, 0.4291, 0.5579], ["O", 0.5233, 0.4305, 0.8999], ["Zr", 0.4875, 0.0539, 0.915], ["O", 0.4865, 0.6572, 0.953], ["O", 0.7193, 0.3579, 0.851], ["O", 0.9842, 0.8299, 0.8918], ["Zr", 0.7924, 0.913, 0.9105], ["O", 0.8466, 0.6905, 0.7507], ["Ta", 0.0776, 0.496, 0.7678], ["O", 0.3078, 0.9384, 0.5683], ["O", 0.0741, 0.3803, 0.8681], ["O", 0.738, 0.0735, 0.6786], ["O", 0.5316, 0.5783, 0.7362], ["O", 0.3827, 0.3604, 0.7479], ["Ta", 0.9138, 0.6765, 0.8864], ["Ta", 0.4089, 0.5309, 0.9266], ["O", 0.9898, 0.0254, 0.657], ["O", 0.6276, 0.3644, 0.7807], ["O", 0.7663, 0.0137, 0.5353], ["O", 0.2743, 0.7344, 0.6369], ["O", 0.8537, 0.395, 0.461], ["Ta", 0.7023, 0.1755, 0.5352], ["O", 0.3725, 0.6372, 0.8791], ["O", 0.8716, 0.6881, 0.8302], ["Ta", 0.8759, 0.9849, 0.6962], ["O", 0.1167, 0.6314, 0.8737], ["O", 0.2479, 0.1319, 0.7244], ["O", 0.4757, 0.1787, 0.7953], ["O", 0.7743, 0.7262, 0.9103], ["Ta", 0.256, 0.6769, 0.8412], ["O", 0.5931, 0.3172, 0.6936], ["O", 0.9227, 0.0382, 0.8982], ["O", 0.7086, 0.4368, 0.9496], ["O", 0.9181, 0.5043, 0.8945], ["O", 0.6249, 0.7565, 0.7829], ["O", 0.8358, 0.2822, 0.5387], ["O", 0.3376, 0.2579, 0.4856], ["O", 0.3344, 0.7136, 0.7191], ["O", 0.1631, 0.8973, 0.6969], ["O", 0.6258, 0.9528, 0.9261], ["Ta", 0.367, 0.924, 0.812], ["O", 0.4573, 0.9149, 0.7609], ["O", 0.0917, 0.1578, 0.8958], ["O", 0.1796, 0.953, 0.9322], ["O", 0.1784, 0.6997, 0.4617], ["Zr", 0.8726, 0.4501, 0.5264], ["O", 0.9466, 0.4706, 0.8031], ["O", 0.0436, 0.6826, 0.6571], ["O", 0.3499, 0.5067, 0.4689], ["O", 0.8662, 0.7484, 0.5412], ["Zr", 0.2956, 0.2196, 0.7768], ["Zr", 0.2248, 0.7845, 0.5802], ["O", 0.2611, 0.2562, 0.8367], ["O", 0.0042, 0.045, 0.7344], ["O", 0.056, 0.7994, 0.5866], ["Ta", 0.222, 0.2699, 0.8918], ["O", 0.7381, 0.1191, 0.8008], ["O", 0.6923, 0.1835, 0.4767], ["O", 0.8224, 0.9393, 0.7598], ["O", 0.5876, 0.3194, 0.5353], ["O", 0.0564, 0.4903, 0.4881], ["O", 0.3992, 0.4117, 0.9758], ["O", 0.5705, 0.2205, 0.9496], ["O", 0.4462, 0.9741, 0.8596], ["O", 0.1231, 0.1295, 0.4573], ["O", 0.5435, 0.6275, 0.6033], ["O", 0.824, 0.6009, 0.6556], ["O", 0.5907, 0.1801, 0.8747], ["Ta", 0.1523, 0.0751, 0.6821], ["O", 0.9594, 0.4736, 0.7157], ["Ta", 0.6585, 0.2086, 0.6485], ["O", 0.2223, 0.8476, 0.8452], ["O", 0.2616, 0.0423, 0.7991], ["Ta", 0.9118, 0.3678, 0.8507], ["Ta", 0.8383, 0.8817, 0.5086], ["O", 0.6039, 0.613, 0.4542], ["Ta", 0.6228, 0.2243, 0.8178], ["O", 0.8207, 0.2993, 0.6596], ["Ta", 0.9121, 0.0869, 0.7855], ["Ta", 0.5904, 0.773, 0.63], ["Ta", 0.9424, 0.1711, 0.9377], ["Ta", 0.6598, 0.3274, 0.9108], ["O", 0.744, 0.7899, 0.6132], ["O", 0.3384, 0.175, 0.9174], ["O", 0.3743, 0.7416, 0.8003], ["O", 0.4083, 0.9261, 0.9639], ["Ta", 0.7803, 0.8007, 0.7959], ["O", 0.8035, 0.0871, 0.958], ["O", 0.2677, 0.0571, 0.6409], ["O", 0.9393, 0.228, 0.8208], ["O", 0.8707, 0.8656, 0.9727], ["O", 0.0946, 0.644, 0.7307], ["O", 0.271, 0.439, 0.8974], ["O", 0.3768, 0.8731, 0.4493], ["Ta", 0.1921, 0.739, 0.688], ["Ta", 0.4899, 0.7514, 0.7422], ["O", 0.3188, 0.199, 0.5772], ["O", 0.8737, 0.8233, 0.6857], ["Ta", 0.2125, 0.5698, 0.4927], ["O", 0.5096, 0.1143, 0.5493], ["O", 0.0083, 0.6379, 0.9472], ["Ta", 0.9159, 0.6521, 0.6989], ["O", 0.5081, 0.1326, 0.6386], ["O", 0.0782, 0.2363, 0.6762], ["O", 0.7114, 0.1693, 0.5963], ["O", 0.2371, 0.5699, 0.9559], ["O", 0.2013, 0.5624, 0.8008], ["Ta", 0.5348, 0.4102, 0.7364], ["O", 0.8804, 0.2268, 0.7411], ["Ta", 0.4155, 0.2666, 0.5357], ["O", 0.1031, 0.3511, 0.9429], ["O", 0.9699, 0.9295, 0.4783], ["Ta", 0.5741, 0.4715, 0.5752]]}, "definitions": "The barrier for holes is the channel's valence edge less the insulator's, and that for electrons is the insulator's conduction edge less the channel's. By our own rule, the glass's valence edge passes over one filled level for every 20 anions, which in oxides usually puts it 0.2 to 0.7 eV under the highest, and with nitrogen can put it further. Its conduction edge passes over up to as many empty levels that are spread over fewer than ten atoms.", "run_times": ["r²SCAN and HSE06 on the channel's crystal in our DFT code (8 atoms): 49 s on 16 vCPUs (AMD EPYC).", "melt, quench and vibrations of the glass with PET-MAD, 6 runs (102 atoms): 1,715 to 2,335 s each on 4 vCPUs (AMD EPYC).", "r²SCAN relaxation of the glass in our DFT code, 6 runs (102 atoms): 155 to 706 s each on 16 vCPUs (AMD EPYC, Intel Xeon).", "levels of the glass in our DFT code, once with HSE06 and twice with dielectric-dependent PBE0, 6 runs (102 atoms): 249 to 494 s each on 16 vCPUs (AMD EPYC, Intel Xeon).", "melt and quench of the insulator on the channel with PET-MAD, 10 runs (219 atoms): 497 to 1,526 s each on 16 vCPUs (AMD EPYC, Intel Xeon).", "r²SCAN relaxation of the stack in our DFT code, 10 runs (219 atoms): 157 to 422 s each on 16 vCPUs (AMD EPYC, Intel Xeon)."]}